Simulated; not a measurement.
{"material": "amorphous As₁₂Ge₈S₈₀", "family": "infrared chalcogenide glasses", "design": {"base": "S", "second": "As", "second_percent": 12, "third": "Ge", "third_percent": 8, "fourth": null, "fourth_percent": 0}, "nominal_atomic_percent": {"As": 12.0, "Ge": 8.0, "S": 80.0}, "method": "One cell of this glass, which learned potentials quenched from the melt and DFT then relaxed. One cell's values scatter about the glass's. The melts were cooled under a load, which was chosen to bring six trial glasses near their measured densities. So fast a quench leaves more disorder than a real glass has, and the composition may really crystallise or unmix. VASP then calculated the cells in r²SCAN+rVV10 at one k-point, without spin. A learned potential proposes how the ions follow a strain or a field, and directions in which it slides are pinned. That can leave one cell's modulus a fifth too high. The moduli are Voigt's averages, an upper bound. Neighbours are counted within 0.4 Å of the sum of their covalent radii but not across four-membered rings, and their means are over the atoms. The mean bond length averages each kind of bond's median. The formation energy is from the elements' crystals and molecules, with no correction. The electrons' responses are plain r²SCAN's. The spectrum is of independent electrons on a finer mesh, with the empty bands raised by HSE06's shift. Tauc's line is fitted where α is 100,000 to 400,000 per cm. The index is at 1550 nm, from that spectrum alone. The index leaves out the defects' absorption, below the Tauc gap or under 0.25 eV in r²SCAN. A nearly gapless cell's index can be a fifth from the others'.", "check_against_measurements": {"summary": "Against measurements on chalcogenide films and glasses, this method's mean error, and its root-mean-square error in a change, were: density 3% low and 4% (32 cases, and 1 with no value); Young's modulus 14% low and 20% (32 cases); index 7% high and 11% (18 cases); dielectric constant κ 4% high and 24% (8 cases, and 2 with no value); Tauc gap 22% low and 29% (27 cases). Over amorphous materials of all sorts, they were 1% high and 2% for 50 bond lengths, and 1% high and 13% for 53 coordination numbers. Between like materials the Tauc gap did no better than predicting no change. There were too few cases to judge dielectric constant κ. No formation energy or thermal conductivity was compared.", "properties": {"density": {"bar": "met", "least_change_taken_as_resolved": "10%"}, "Young's modulus": {"bar": "missed, with an error in a change of 20%, against a bar of 13% and 44% for predicting no change", "least_change_taken_as_resolved": "22%"}, "refractive index": {"bar": "missed, with an error in a change of 11%, against a bar of 3.5% and 22% for predicting no change", "least_change_taken_as_resolved": "13%"}, "mean bond length": {"bar": "missed, with an error in a change of 2.7% among films, against a bar of 2% and 22% for predicting no change", "least_change_taken_as_resolved": "4%"}, "mean coordination number": {"bar": "missed, with an error in a change of 13% (15% among films), against a bar of 10% and 69% for predicting no change", "least_change_taken_as_resolved": "17%"}}, "failed": {"Tauc gap, between like materials": "an error in a change of 29%, against a bar of 9% and 24% for predicting no change"}}, "atoms_in_the_cell": {"As": 12, "Ge": 8, "S": 80}, "density_g_per_cm3": 2.489, "youngs_modulus_gpa": 12.232, "mean_coordination": 2.28, "mean_bond_length_angstrom": 2.18, "formation_energy_ev_per_atom": -0.052, "static_dielectric_constant": 5.575, "refractive_index": 2.141, "tauc_gap_ev": 2.519, "bulk_modulus_gpa": 9.352, "shear_modulus_gpa": 4.771, "electronic_dielectric_constant": 4.633, "hse06_gap_between_levels_at_gamma_ev": 2.603, "failures": [], "structure_from_the_learned_potential": {"cubic_cell_side_angstrom": 13.819, "positions_angstrom": {"As": [[5.191, 10.783, 5.147], [2.146, 0.35, 7.3], [9.395, 4.009, 11.016], [13.548, 0.104, 12.19], [12.011, 10.224, 8.156], [6.801, 3.116, 5.578], [7.92, 10.517, 1.647], [3.974, 9.825, 12.118], [6.684, 1.832, 11.159], [1.654, 10.08, 9.535], [9.402, 4.02, 2.809], [0.027, 3.405, 13.19]], "Ge": [[0.573, 2.062, 4.753], [12.998, 7.269, 3.63], [10.243, 8.803, 2.261], [13.235, 10.52, 2.114], [12.417, 0.798, 7.441], [3.397, 3.619, 6.139], [13.403, 0.04, 1.832], [10.339, 0.565, 10.456]], "S": [[13.092, 8.691, 11.693], [4.825, 13.069, 10.73], [10.559, 9.671, 9.843], [3.852, 9.678, 9.865], [3.549, 0.796, 10.36], [5.664, 9.28, 3.478], [11.945, 12.928, 10.919], [0.948, 11.193, 0.59], [2.35, 3.425, 8.154], [7.66, 7.25, 6.252], [6.239, 10.108, 12.123], [6.82, 8.25, 11.441], [6.442, 4.384, 1.083], [9.175, 11.68, 0.049], [2.052, 2.721, 0.252], [4.8, 2.424, 10.019], [5.841, 1.448, 13.291], [0.314, 13.76, 8.597], [0.798, 5.236, 12.126], [0.101, 9.299, 3.823], [9.812, 2.033, 12.081], [8.998, 4.625, 7.456], [7.778, 2.964, 1.597], [1.783, 9.222, 7.406], [1.467, 0.101, 5.126], [1.478, 10.97, 6.397], [3.431, 4.021, 13.185], [3.959, 7.542, 12.539], [6.345, 8.544, 7.092], [6.59, 13.414, 13.488], [6.091, 12.644, 4.183], [1.005, 8.221, 10.721], [2.56, 4.407, 11.407], [5.938, 7.183, 12.942], [3.025, 12.1, 7.23], [4.87, 1.952, 5.952], [9.121, 5.356, 12.861], [4.882, 4.196, 2.451], [8.662, 0.8, 3.937], [11.856, 9.372, 0.832], [4.43, 5.621, 6.173], [6.988, 10.414, 6.49], [12.124, 0.475, 0.091], [0.163, 6.021, 2.003], [10.784, 7.061, 3.516], [11.494, 8.009, 10.582], [7.22, 3.615, 7.771], [10.748, 1.746, 8.617], [13.676, 2.172, 11.286], [13.573, 6.52, 5.656], [12.904, 2.663, 6.304], [9.369, 10.47, 3.419], [8.511, 8.423, 0.948], [1.968, 3.776, 4.452], [4.639, 11.599, 1.445], [11.874, 6.948, 6.781], [10.263, 1.983, 3.483], [1.588, 13.008, 1.325], [11.236, 8.859, 6.48], [13.518, 2.07, 2.711], [12.394, 12.343, 3.075], [4.864, 6.284, 2.798], [4.502, 13.021, 2.933], [4.04, 9.831, 2.31], [8.706, 6.57, 7.95], [11.614, 12.991, 6.11], [3.011, 6.859, 3.315], [2.901, 6.592, 8.875], [8.17, 1.31, 5.847], [7.506, 13.523, 8.751], [1.398, 5.192, 8.233], [7.111, 4.058, 11.087], [5.825, 12.425, 9.011], [1.835, 7.09, 1.589], [8.533, 13.523, 0.56], [4.609, 5.728, 8.227], [11.074, 3.967, 1.243], [10.875, 5.618, 0.041], [10.568, 11.853, 7.443], [8.739, 12.793, 10.284]]}}, "structure_relaxed_by_dft": {"cubic_cell_side_angstrom": 13.922, "positions_angstrom": {"As": [[5.365, 10.647, 5.39], [2.011, 0.372, 7.27], [9.478, 3.904, 11.141], [13.66, 0.28, 12.207], [12.126, 10.3, 8.169], [6.775, 3.087, 5.791], [7.995, 10.534, 1.449], [4.26, 10.075, 12.09], [6.658, 1.818, 11.261], [1.761, 10.179, 9.632], [9.404, 4.03, 2.693], [13.837, 3.525, 13.141]], "Ge": [[0.493, 2.055, 4.83], [13.182, 7.516, 3.561], [10.364, 8.903, 2.178], [13.261, 10.784, 2.031], [12.462, 0.752, 7.495], [3.386, 3.562, 6.352], [13.505, 0.202, 1.817], [10.414, 0.459, 10.567]], "S": [[13.315, 8.867, 11.78], [4.894, 13.231, 10.603], [10.735, 9.756, 9.912], [3.966, 9.766, 9.86], [3.622, 0.835, 10.23], [5.906, 9.243, 3.648], [12.072, 13.006, 11.091], [0.873, 11.489, 0.52], [2.249, 3.439, 8.315], [7.663, 7.167, 6.336], [6.522, 10.083, 12.015], [6.908, 8.11, 11.503], [6.428, 4.346, 0.971], [9.222, 11.868, 13.912], [1.945, 2.558, 13.801], [4.815, 2.553, 10.152], [5.746, 1.387, 13.353], [0.253, 13.779, 8.643], [0.774, 5.365, 12.172], [0.035, 9.603, 3.783], [9.756, 1.9, 12.186], [9.096, 4.513, 7.466], [7.862, 2.985, 1.381], [1.921, 9.342, 7.497], [1.195, 0.001, 5.163], [1.555, 11.077, 6.487], [3.259, 4.089, 13.408], [4.016, 7.827, 12.618], [6.515, 8.506, 7.341], [6.419, 13.432, 13.61], [6.058, 12.624, 4.493], [1.11, 8.331, 10.825], [2.644, 4.653, 11.581], [5.93, 7.287, 13.082], [3.069, 12.307, 7.228], [4.877, 1.886, 6.244], [9.216, 5.321, 12.941], [4.952, 4.113, 2.412], [8.563, 0.884, 3.923], [11.944, 9.571, 0.734], [4.487, 5.545, 6.308], [7.189, 10.353, 6.694], [12.301, 0.762, 0.044], [0.273, 6.299, 1.931], [10.974, 7.206, 3.468], [11.725, 8.141, 10.683], [7.308, 3.575, 7.956], [10.768, 1.625, 8.699], [13.565, 2.321, 11.22], [13.816, 6.802, 5.598], [12.959, 2.661, 6.42], [9.383, 10.559, 3.283], [8.666, 8.414, 0.853], [2.017, 3.668, 4.591], [4.585, 11.568, 1.784], [12.084, 7.066, 6.715], [10.21, 1.966, 3.42], [1.59, 13.215, 1.378], [11.316, 8.937, 6.504], [13.549, 2.203, 2.789], [12.349, 12.601, 2.946], [4.953, 6.141, 3.033], [4.36, 12.885, 3.346], [4.176, 9.73, 2.617], [8.916, 6.474, 7.887], [11.644, 13.051, 6.15], [3.089, 6.74, 3.445], [2.913, 6.629, 8.923], [8.193, 1.307, 5.888], [7.696, 13.614, 8.803], [1.398, 5.259, 8.249], [7.178, 4.029, 11.23], [5.962, 12.586, 8.916], [2.024, 7.291, 1.699], [8.292, 13.507, 0.713], [4.619, 5.719, 8.364], [11.198, 4.053, 1.254], [10.937, 5.691, 0.037], [10.661, 11.949, 7.552], [8.822, 12.788, 10.371]]}}, "run_times": ["melt and quench on a learned NEP in LAMMPS, and an anneal on PET-MAD-S 1.6, 6 runs (100 atoms): 832 to 1,259 s each on 4 vCPUs (AMD EPYC, Intel Xeon).", "r²SCAN+rVV10 relaxation in VASP, 6 runs (100 atoms): 391 to 754 s each on 16 vCPUs (AMD EPYC, Intel Xeon).", "r²SCAN response to a field in VASP, 4 runs (100 atoms): 933 to 1,790 s each on 16 vCPUs (AMD EPYC, Intel Xeon).", "r²SCAN+rVV10 force constants in VASP, 4 runs (100 atoms): 404 to 683 s each on 16 vCPUs (AMD EPYC, Intel Xeon).", "r²SCAN+rVV10 elastic constants in VASP, 6 runs (100 atoms): 658 to 1,173 s each on 16 vCPUs (AMD EPYC, Intel Xeon).", "HSE06 levels in VASP, 4 runs (100 atoms): 168 to 207 s each on 16 vCPUs (AMD EPYC, Intel Xeon).", "r²SCAN optical spectrum in VASP, 4 runs (100 atoms): 363 to 850 s each on 16 vCPUs (AMD EPYC, Intel Xeon)."]}